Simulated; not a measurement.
{"formula": "NbCo2", "space_group": "Fd-3m", "property": "magnetic moments under pressure", "method": {"name": "r²SCAN, from cells of slightly less and more volume with the shape and atoms relaxed, at 0 K", "program": "dft", "known_error": "In our tests of r²SCAN on three strongly magnetic metals, the net moment's fall with pressure was within 12% of the measured one in two of them, but three times too small in YFe₂, and in 29 crystals whose d ln m/d ln V was 1 or more, another meta-GGA found no magnetic order in half, and typically differed by a factor of two in the rest."}, "notes": ["The remaining notes are on the crystal's structure and ground state.", "r²SCAN puts the magnetic metals Cr, Fe and Co too low in energy beside many of their compounds, so one that has been made can seem unstable, most of all where that element is among its competing phases.", "r²SCAN can give a metal moments that are too large, or that the real one lacks, and can choose the wrong order."], "structure": {"origin_choice": 2, "cell": {"a": 6.777}, "sites": [["Nb", "8a", 0.125, 0.125, 0.125], ["Co", "16d", 0.5, 0.5, 0.5]], "relaxed_in": "r²SCAN", "starting_structure": "a measured one from the Crystallography Open Database"}, "values": {"log_moment_slope_with_log_volume": 1.22, "hydrostatic_bulk_modulus_GPa": 211}, "ground_state": {"method": "r²SCAN", "program": "dft", "energy_above_hull_meV_per_atom": 15, "magnetic_order": "ferromagnetic"}, "notes_on_the_results": {"notes": ["With 2% less and more volume (steps of 0.02 in ln V), and the shape and atoms relaxed, in the same magnetic order, the pressure changes by +4.42 and −4.01 GPa, which is a bulk modulus of 211 GPa.", "The integral of the spin density's size, which is 1.29 μB per atom, changes by −2.34% when squeezed and by +2.54% when stretched, so d ln m/d ln V is 1.22. The net moment changes by −0.055 and +0.063 μB per formula unit."]}, "run_times": {"this_property": ["r²SCAN relaxation in a fixed cell, 3 runs (6 atoms, 11×11×11 k-mesh, spin-polarised, 1 step): 14 to 20 s each on 16 vCPUs, summing to 51 s."]}}